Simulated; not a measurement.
{"formula": "C5H11MnNO6", "space_group": "Cc", "property": "piezoelectric response", "method": {"name": "r²SCAN+U+rVV10 (U = 1.7 eV on Mn), from the Berry phases and stresses of strained cells, the Born charges and the vibrations at Γ, at 0 K, with those charges from Berry phases, and with the electronic permittivity in HSE06, in its magnetic order", "program": "dft", "known_error": "In our tests of r²SCAN on three crystals like wurtzite, d₃₃ was 2 to 20% from the measured one, and a soft crystal's coefficients, or those whose electrons' and atoms' parts largely cancel, can be much further off; none of those tests was on a magnet."}, "notes": ["Perturbation theory here doesn't take r²SCAN with spin, so the electronic permittivity, on which k² and g rest in part, is HSE06's. In our tests HSE06's electronic permittivity was 5% below the measured one in MnO, and 7 to 25% below PBEsol+U's in four oxides. The H nuclei's zero-point motion is left out, and can change the response greatly where a hydrogen bond is short or a group of atoms turns easily.", "The coefficients are the independent ones of one domain, in Voigt's notation, with x along a and y in the plane of a and b. e is for a held strain, and d for a free crystal. Both change sign in the inverted crystal.", "The remaining notes are on the crystal's structure and ground state.", "In our tests on oxides of divalent Mn or Ni, the gap in r²SCAN with a U was mostly too narrow, by up to 1.8 eV.", "r²SCAN+U+rVV10 can choose the wrong magnetic order, or give one to a crystal that really has none."], "caution": "Some of these results are doubtful; see the notes after them.", "structure": {"cell": {"a": 14.338, "b": 8.313, "c": 8.728, "beta": 121.8}, "sites": [["N", "4a", 0.0039, 0.1976, 0.0073], ["H", "4a", 0.0116, 0.3926, 0.8612], ["H", "4a", 0.0631, 0.2072, 0.8339], ["H", "4a", 0.0535, 0.336, 0.5186], ["H", "4a", 0.114, 0.3622, 0.199], ["H", "4a", 0.1129, 0.1676, 0.2863], ["H", "4a", 0.1766, 0.1968, 0.1595], ["H", "4a", 0.2701, 0.0425, 1.0295], ["H", "4a", 0.2964, 0.4369, 0.4468], ["H", "4a", 0.4179, 0.2626, 0.2275], ["H", "4a", 0.4418, 0.2531, 0.5212], ["H", "4a", 0.4914, 0.4265, 0.49], ["Mn", "4a", 0.3025, 0.2514, 0.7679], ["C", "4a", 0.0544, 0.2031, 0.5201], ["C", "4a", 0.1094, 0.2331, 0.1755], ["C", "4a", 0.2655, 0.4752, 0.005], ["C", "4a", 0.3298, 0.0281, 0.514], ["C", "4a", 0.4984, 0.2368, 0.3451], ["O", "4a", 0.1448, 0.1317, 0.6037], ["O", "4a", 0.2515, 0.3331, 0.948], ["O", "4a", 0.2467, 0.4752, 0.622], ["O", "4a", 0.3572, 0.1644, 0.5899], ["O", "4a", 0.3663, 0.03, 0.9237], ["O", "4a", 0.4629, 0.3682, 0.9358]], "relaxed_in": "r²SCAN+U+rVV10 (U = 1.7 eV on Mn)", "starting_structure": "a measured one from the Crystallography Open Database"}, "values": {"largest_longitudinal_e_C_per_m2": null, "largest_longitudinal_d_pC_per_N": null, "largest_shear_d_pC_per_N": null, "size_of_hydrostatic_d_pC_per_N": null, "largest_longitudinal_g_mV_m_per_N": null, "largest_thickness_coupling_k2_percent": null, "largest_shear_thickness_coupling_k2_percent": null, "largest_clamped_film_e31f_C_per_m2": null, "largest_harvesting_figure_GPa": null, "e_C_per_m2": null, "d_pC_per_N": null}, "ground_state": {"method": "r²SCAN+U+rVV10", "program": "dft", "energy_above_hull_meV_per_atom": 120, "magnetic_order": "antiferromagnetic"}, "notes_on_the_results": {"notes": ["The numbers that follow are only as calculated, and are too unsure to count as results. A small error in the forces would change the coefficients e by more than a quarter, mostly through the vibration at 52 cm⁻¹. That vibration's kinetic energy is 47% O, 28% C and 16% H.", "Piezoelectric stress coefficients, with x along a and y in the plane of a and b: e₁₁ = −0.11, e₁₂ = −0.06, e₁₃ = −0.19, e₁₅ = −0.07, e₂₄ = 0.01, e₂₆ = 0.01, e₃₁ = −0.03, e₃₂ = 0.01, e₃₃ = −0.16 and e₃₅ = −0.09 C/m².", "Elastic constants, with the atoms free and no field: C₁₁ = 44.7, C₁₂ = 26.5, C₁₃ = 20.3, C₂₂ = 48.9, C₂₃ = 21.9, C₃₃ = 25.2, C₄₄ = 13.6, C₅₅ = 12.7, C₆₆ = 9.5, C₁₅ = 5.9, C₂₅ = −5.1, C₃₅ = −3.0 and C₄₆ = −6.0 GPa.", "The longitudinal e is largest in size along (x, y, z) = (0.58, 0.00, 0.82), at −0.29 C/m². Of that, +0.05 comes from the electrons with the atoms held, and −0.34 from the atoms' shifts, to which the vibration at 52 cm⁻¹ (47% O, 28% C and 16% H, by kinetic energy) gives −0.18.", "The coupling k² of a plate's longitudinal thickness vibration is too unsure to count as a result, since a strain or a vibration is so soft that a small error in its stiffness would change it by more than a quarter. A shear thickness vibration's k² is too unsure to count as a result, since a small error in the forces would change it by more than a quarter.", "A clamped film's transverse coefficient e₃₁,f is too unsure to count as a result, since a small error in the forces would change it by more than a quarter.", "The strain coefficients d are too unsure to count one by one, since together they would change by more than a quarter with C₁₁, C₂₂, … C₆₆ each 1 GPa stiffer and the vibrations stiffer by their likely error. Most of that change comes from the vibrations, the lowest of which is at 52 cm⁻¹. So stiffened, the largest longitudinal d would be 8.5 pC/N, a plate's largest voltage coefficient g would be 180 mV m/N and the largest shear coefficient would be 12.6 pC/N. The hydrostatic coefficient is too unsure to count as a result, since a small error in the forces would change it by more than a quarter.", "Those oversensitive figures came out as follows: the longitudinal k² 4.3%, the shear k² 7.1%, e₃₁,f 0.21 C/m², e₃₁,f²/ε 0.9 GPa, the largest longitudinal d 20.0 pC/N, a plate's largest g 354.8 mV m/N, the largest shear coefficient 29.0 pC/N and the hydrostatic coefficient 9.9 pC/N.", "The lowest vibration at Γ, at 52 cm⁻¹, is too near zero to tell whether the crystal would distort.", "A comparison in PBEsol, with a U of 3.9 eV on Mn, without dispersion forces, on the crystal relaxed again, gave no result. A small error in the forces would change the coefficients e by more than a quarter, mostly through the vibration at 57 cm⁻¹. That vibration's kinetic energy is 54% O, 27% C and 12% H. That relaxation, and any run in PBEsol with phonons or Berry phases, count in this record's times, but not in its values.", "The remaining notes are on the crystal's structure and ground state.", "In rougher runs, whose k-points may differ, another magnetic order lies only 2.3 meV per Mn above the one that is given, and has a gap in r²SCAN+U+rVV10 that is about 0.4 eV narrower."]}, "run_times": {"this_property": ["r²SCAN+U+rVV10 finite-difference Γ-point phonons with their ground state (48 atoms, 24 k-points, spin-polarised): 59 min on 16 vCPUs (AMD EPYC).", "r²SCAN+U+rVV10 single point with Berry-phase polarisation, 154 runs (48 atoms, 3×3×3 k-mesh, spin-polarised): 12 to 43 s each on 16 vCPUs, summing to 49 min.", "HSE06 single point (48 atoms, 6 k-points, spin-polarised): 43 s on 16 vCPUs (AMD EPYC).", "HSE06 DFPT permittivity and Born charges with their ground state (48 atoms, 6 k-points, further k-points of its own for the field's response, spin-polarised): 9.5 min on 32 vCPUs (Intel Xeon).", "PBEsol+U single point (48 atoms, 24 k-points, spin-polarised): 15 s on 16 vCPUs (AMD EPYC).", "PBEsol+U relaxation, 2 runs (48 atoms, spin-polarised): 48 s (96 k-points, 2 steps) and 56 s (24 k-points, 11 steps) on 16 vCPUs (AMD EPYC).", "PBEsol+U single point with band energies, 2 runs (48 atoms, 96 k-points, spin-polarised): 69 s (bands at 54 k-points) and 70 s (bands at 119 k-points) on 16 vCPUs (AMD EPYC).", "PBEsol+U DFPT Γ-point phonons, permittivity and Born charges with their ground state (48 atoms, 24 k-points, further k-points of its own for the field's response, spin-polarised): 7.1 min on 16 vCPUs (AMD EPYC).", "PBEsol+U single point with Berry-phase polarisation, 9 runs (48 atoms, 3×3×3 k-mesh, spin-polarised): 11 to 19 s each on 16 vCPUs, summing to 2.2 min.", "Together these used 38 vCPU-hours."]}}